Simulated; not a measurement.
{"formula": "HgGe2Br4", "space_group": "Cm", "property": "orbital make-up of the electronic states", "method": {"name": "r²SCAN+rVV10, with Löwdin's projections of the states", "program": "our DFT code", "known_error": "In our tests on 61 crystals, our DFT code and VASP agreed within 0.05 eV on a centre and 1 point on a share nine times in ten, but another choice of orbitals often changes a share by 10 to 60% of itself, and typically moves a centre by 0.1 eV, or by 0.3 for an early metal's d and 0.7 for a metal's p."}, "notes": ["Our DFT code projects the states on free atoms' orbitals, made orthogonal by Löwdin's method, and our own script averages over energy, so counts and shares are approximate.", "A shell's centre is the mean energy of the middle 80% of its filled states, over all its element's atoms, and its marks are the means around their 10% and 90% points. Its count includes its share of the bonds, so a formally empty shell has one too.", "Energies are from the valence-band top, and states are counted down to −17 eV. A shell may have gaps between its marks, so its centre is a mean and needn't be a level. Weight in a distant band can pull a mark far out, and the centre too.", "The shares of the highest filled and the lowest empty state are means over any states that are degenerate with them. Those within 0.3 eV can differ, since a flatter band nearby can outweigh that state.", "The rest of the states lies in shells that aren't named, such as most elements' outer s, or in no orbital, as between the atoms. Most metals' empty p shells aren't projected on, so their neighbours' counts and shares take in part of that weight.", "These states are calculated without spin–orbit coupling, which would split Br 4p and Hg 5d.", "The remaining notes are on the crystal's structure and ground state.", "The gap of a halide in r²SCAN+rVV10 is typically 25 to 35% too narrow, by our tests."], "caution": "The crystal's structure or ground state is in some doubt; see the notes after the results.", "structure": {"cell": {"a": 10.394, "b": 7.746, "c": 6.147, "beta": 115.89}, "sites": [["Hg", "2a", 0, 0, 0], ["Ge", "4b", 0.1107, 0.247, 0.8017], ["Br", "2a", 0.1863, 0, 0.5992], ["Br", "2a", 0.6913, 0, 0.5568], ["Br", "4b", 0.3364, 0.2474, 0.1663]], "relaxed_in": "r²SCAN+rVV10", "starting_structure": "a calculated one from the Alexandria database"}, "values": {"filled_shells": {"Hg 5d": {"electrons_per_atom": 9.9, "centre_eV": -5.96, "lower_mark_eV": -6.2, "upper_mark_eV": -5.5}, "Ge 4s": {"electrons_per_atom": 1.9, "centre_eV": -6.88, "lower_mark_eV": -10.1, "upper_mark_eV": -1.2}, "Ge 4p": {"electrons_per_atom": 1.9, "centre_eV": null, "lower_mark_eV": null, "upper_mark_eV": -1.2}, "Br 4p": {"electrons_per_atom": 5.3, "centre_eV": -2.7, "lower_mark_eV": -5.1, "upper_mark_eV": -1.2}}, "shares_within_0.3_eV_of_the_valence_band_top_percent": {"Br 4p": 49, "Ge 4p": 13, "Ge 4s": 12, "the rest": 26}, "shares_within_0.3_eV_of_the_conduction_band_bottom_percent": {"Ge 4p": 66, "Br 4p": 18, "Ge 4s": 2, "Hg 5d": 1, "the rest": 13}, "shares_of_the_highest_filled_state_percent": {"Br 4p": 50, "Ge 4p": 14, "Ge 4s": 10, "the rest": 26}, "shares_of_the_lowest_empty_state_percent": {"Ge 4p": 62, "Br 4p": 18, "Ge 4s": 2, "Hg 5d": 1, "the rest": 17}}, "ground_state": {"method": "r²SCAN+rVV10", "program": "our DFT code", "energy_above_hull_meV_per_atom": 107, "magnetic_order": "none"}, "notes_on_the_results": {"notes": ["Part of Ge 4p lies far down, among the s bands, which pull its lower mark down to −12.1 eV, and can pull its centre too, which comes out at −3.90 eV, so neither is given as a value.", "The remaining notes are on the crystal's structure and ground state.", "The crystal's relaxation moved far from the starting structure."]}, "run_times": {"this_property": ["Our DFT code, r²SCAN+rVV10 single point with density of states (7 atoms, 5×5×5 k-mesh, 10×10×10 k-mesh for the density of states): 63 s on 16 vCPUs (Intel Xeon)."]}}